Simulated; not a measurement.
{"formula": "Ge3N4", "space_group": "Fd-3m", "property": "relaxed structure and ground state", "method": {"name": "vdW-DF3-opt2", "program": "VASP 6.6.1", "in_general": "The crystal is relaxed with density functional theory in VASP, a plane-wave PAW code, using vdW-DF3-opt2, a nonlocal van der Waals functional, with spin. DFT starts from a learned potential's guess (PET-MAD or PET-OMat) where that lies near the starting structure, and from the starting structure too where the guess goes far. A few collinear magnetic orders are tried wherever a moment survives, and the relaxation keeps the starting symmetry unless such an order lowers it. All this is at 0 K, for perfectly ordered crystals, without zero-point energy, spin–orbit coupling or a Hubbard U. VASP gives the energies, forces and stresses, and our own optimiser moves the atoms and the cell, with the stress corrected for the finite cutoff."}, "values": {"volume_Å3_per_atom": 10.09, "density_g_per_cm3": 6.44, "formation_energy_eV_per_atom": -0.093, "band_gap_eV": 2.06, "least_direct_gap_eV": 2.07, "magnetic_order": "none"}, "structure": {"origin_choice": 2, "cell": {"a": 8.268}, "sites": [["Ge", "8a", 0.125, 0.125, 0.125], ["Ge", "16d", 0.5, 0.5, 0.5], ["N", "32e", 0.2582, 0.2582, 0.2582]], "relaxed_in": "vdW-DF3-opt2", "starting_structure": "a calculated one from the Materials Project", "before_relaxation": {"space_group": "Fd-3m", "origin_choice": 2, "cell": {"a": 8.312}, "sites": [["Ge", "8a", 0.125, 0.125, 0.125], ["Ge", "16d", 0.5, 0.5, 0.5], ["N", "32e", 0.2582, 0.2582, 0.2582]]}}, "notes_on_the_results": {"notes": ["Relaxed Ge₃N₄: space group Fd-3m, 14 atoms in the primitive cell, 10.09 Å³ per atom, 6.44 g/cm³", "Neighbours: Ge1 has 4 N at 1.91 Å [GeN₄ tetrahedron]. Ge2 has 6 N at 2.00 Å [GeN₆ octahedron, angles 86 to 94°]. N has 4 Ge (1 at 1.91 and 3 at 2.00 Å). The shortest Ge–Ge distance is 2.92 Å.", "Formation energy: −0.093 eV per atom, from Ge (space group Fd-3m) and N₂ molecules.", "Magnetism: no moments survive from a start with parallel spins.", "Band gap (vdW-DF3-opt2): 2.06 eV, indirect, from a point near k = (0.57, 0.57, 0) to Γ. The least direct gap is 2.07 eV, at Γ. Here k is in the reciprocal axes of the conventional cell."]}, "run_times": {"this_calculation": ["VASP, vdW-DF3-opt2 single point, 2 runs (14 atoms): 36 s (5×5×5 k-mesh) and 50 s (4×4×4 k-mesh, spin-polarised, light settings) on 16 vCPUs.", "The learned potential PET-OMat, finite-difference Hessian to precondition DFT's relaxation (14 atoms): 9 s on 4 vCPUs (AMD EPYC).", "VASP, vdW-DF3-opt2 relaxation (14 atoms, 4×4×4 k-mesh, 3 steps): 99 s on 16 vCPUs (AMD EPYC).", "VASP, vdW-DF3-opt2 single point with band energies (14 atoms, 4×4×4 k-mesh, bands at 41 k-points): 72 s on 16 vCPUs (Intel Xeon).", "Together these used 69 vCPU-minutes."]}}